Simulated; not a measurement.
{"formula": "OsSb2", "space_group": "Pnnm", "property": "relaxed structure and ground state", "method": {"name": "vdW-DF3-opt2", "program": "VASP 6.6.1", "in_general": "The crystal is relaxed with density functional theory in VASP, a plane-wave PAW code, using vdW-DF3-opt2, a nonlocal van der Waals functional, with spin. DFT starts from a learned potential's guess (PET-MAD or PET-OMat) where that lies near the starting structure, and from the starting structure too where the guess goes far. A few collinear magnetic orders are tried wherever a moment survives, and the relaxation keeps the starting symmetry unless such an order lowers it. All this is at 0 K, for perfectly ordered crystals, without zero-point energy, spin–orbit coupling or a Hubbard U. VASP gives the energies, forces and stresses, and our own optimiser moves the atoms and the cell, with the stress corrected for the finite cutoff."}, "structure": {"cell": {"a": 5.989, "b": 6.737, "c": 3.237}, "sites": [["Os", "2a", 0, 0, 0], ["Sb", "4g", 0.1814, 0.358, 0]], "relaxed_in": "vdW-DF3-opt2", "starting_structure": "a measured one from the Crystallography Open Database", "before_relaxation": {"space_group": "Pnnm", "cell": {"a": 5.938, "b": 6.696, "c": 3.204}, "sites": [["Os", "2a", 0, 0, 0], ["Sb", "4g", 0.1804, 0.3589, 0]]}}, "values": {"volume_Å3_per_atom": 21.76, "density_g_per_cm3": 11.03, "formation_energy_eV_per_atom": 0.028, "band_gap_eV": 0.35, "least_direct_gap_eV": 0.76, "magnetic_order": "none"}, "measured": ["Measured at 298 K: a = 5.938 Å, b = 6.696 Å and c = 3.204 Å (Bugaris et al., Inorganic Chemistry, 2014; COD 4340967). The relaxed volume is 2.5% larger. In the measured cell, the relaxed fractional coordinates put every atom within 0.01 Å of its measured place."], "notes_on_the_results": {"notes": ["Relaxed OsSb₂: space group Pnnm, 6 atoms in the primitive cell, 21.76 Å³ per atom, 11.03 g/cm³", "Neighbours: Os has 6 Sb (2 at 2.64 and 4 at 2.68 Å) and 2 Os at 3.24 Å. Sb has 3 Os (1 at 2.64 and 2 at 2.68 Å) and 1 Sb at 2.90 Å.", "Formation energy: 0.028 eV per atom, from hcp Os (space group P6_3/mmc) and rhombohedral Sb (space group R-3m).", "Magnetism: no moments survive from a start with parallel spins.", "Band gap (vdW-DF3-opt2): 0.35 eV, indirect, from the zone-boundary point k = (0.5, 0.5, 0.5) to a point near k = (0, 0, 0.25). The least direct gap is 0.76 eV, at a point near k = (0.03, 0.24, 0.25). Here k is in the reciprocal axes of the conventional cell."]}, "run_times": {"this_calculation": ["VASP, vdW-DF3-opt2 single point, 3 runs (6 atoms): from 45 s (32 k-points, spin-polarised, light settings) to 71 s (192 k-points) on 16 vCPUs, summing to 2.9 min.", "The learned potential PET-OMat, finite-difference Hessian to precondition DFT's relaxation (6 atoms): 5 s on 4 vCPUs (AMD EPYC).", "VASP, vdW-DF3-opt2 relaxation (6 atoms, 72 k-points, 4 steps): 2.2 min on 16 vCPUs (AMD EPYC).", "VASP, vdW-DF3-opt2 single point with band energies (6 atoms, 160 k-points, bands at 206 k-points): 95 s on 16 vCPUs (AMD EPYC).", "Together these used 1.8 vCPU-hours."]}}